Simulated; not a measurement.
{"series": "Ti adatoms on Ge(100), with different endings", "what_changes": "the surface's ending", "about": "These values are gathered from the members' own records, and the series may have further members that aren't given here. A pair of members is compared in the methods that have both. The methods disagree on it if two put it in opposite orders, each by more than any stated margin, and it's otherwise too close to tell if one is within that margin. Signs are counted likewise. A percentage is null where the mean size is within the margin. Agreement between methods doesn't show that they're right.", "quantities": [{"quantity": "adsorption energy, in eV", "methods_and_checks": ["Plane-wave PAW in the DFT code. Sites and paths were searched on a learned potential that was corrected to each member's first method, and were converged in every semilocal one, while any hybrid's values are single points. An adsorption energy is from the clean slab and the free atom, and is negative where the atom binds. Against 26 measured adsorption energies of metal atoms, nearly all on metals, r²SCAN+rVV10's median error is 26% (0.53 eV; always guessing the measured median gives 15%), and it binds too strongly in 21. That misses our mark of 10%."], "members": [{"member": "Ge(100)-(2×1), with one H on each dimer atom", "note": "Its own record lists a doubt, and the adatom is only metastable on the surface. A rearranged structure has an adsorption energy of -3.81 eV in r²SCAN+rVV10. Its lowest site has opened a bond of the surface's caps.", "r²SCAN+rVV10": -3.08, "rev-vdW-DF2": -3.873, "PBEsol": -4.146, "HSE06+D3(BJ)": -2.774}, {"member": "bare Ge(100), with buckled dimers (p(2×2))", "note": "Its own record lists a doubt, and the adatom is only metastable on the surface.", "r²SCAN+rVV10": -5.077, "rev-vdW-DF2": -5.449, "PBEsol": -5.935, "HSE06+D3(BJ)": -4.53}], "agreement": {"margin": 0.02, "all methods": {"on_each_member's_sign": {"agree": 2, "disagree": 0}, "on_each_pair's_order": {"agree": 1, "disagree": 0}}, "rev-vdW-DF2 against r²SCAN+rVV10": {"on_each_member's_sign": {"agree": 2, "disagree": 0}, "on_each_pair's_order": {"agree": 1, "disagree": 0}, "mean_difference": -0.583, "mean_absolute_difference_as_percent_of_the_mean_size": 14.3, "mean_absolute_difference_in_changes_between_members_as_percent_of_their_mean_size": 21.1}, "PBEsol against r²SCAN+rVV10": {"on_each_member's_sign": {"agree": 2, "disagree": 0}, "on_each_pair's_order": {"agree": 1, "disagree": 0}, "mean_difference": -0.962, "mean_absolute_difference_as_percent_of_the_mean_size": 23.6, "mean_absolute_difference_in_changes_between_members_as_percent_of_their_mean_size": 10.4}, "HSE06+D3(BJ) against r²SCAN+rVV10": {"on_each_member's_sign": {"agree": 2, "disagree": 0}, "on_each_pair's_order": {"agree": 1, "disagree": 0}, "mean_difference": 0.426, "mean_absolute_difference_as_percent_of_the_mean_size": 10.5, "mean_absolute_difference_in_changes_between_members_as_percent_of_their_mean_size": 12.1}}}]}